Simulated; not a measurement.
{"formula": "RbK2SeF", "space_group": "P4/mmm", "property": "spin–orbit splittings at the band edges", "method": {"name": "r²SCAN with spin–orbit coupling", "program": "dft", "known_error": "In our tests on 11 semiconductors with no atom heavier than tellurium, r²SCAN's split-off energies were typically 5% under the measured ones (in Carrier and Wei, arXiv:cond-mat/0403409), while its gaps are usually too narrow, and its spin splittings have had only one test against measurement (Sakano et al., arXiv:1205.3005)."}, "notes": ["The bands, and so the gap, were made self-consistent with spin–orbit coupling, with no atom moved.", "The crystal has an inversion, which with time reversal keeps every level twofold, so no band's spins are split.", "The remaining notes are on the crystal's structure and ground state.", "The gap in r²SCAN+rVV10 is typically 20 to 30% too narrow, by our tests."], "structure": {"cell": {"a": 5.105, "c": 5.257}, "sites": [["Rb", "1a", 0, 0, 0], ["K", "2e", 0, 0.5, 0.5], ["Se", "1c", 0.5, 0.5, 0], ["F", "1b", 0, 0, 0.5]], "relaxed_in": "r²SCAN+rVV10", "starting_structure": "a calculated one from the Alexandria database"}, "values": {"r²SCAN_gap_without_the_coupling_eV": 2.79, "r²SCAN_gap_with_the_coupling_eV": 2.68, "valence_top_at": "Γ", "conduction_bottom_at": "Γ", "valence_split_off_energy_eV": 0.31, "valence_spin_splitting_meV": 0, "valence_spin_splitting_coefficient_α_eV_Å": 0, "conduction_spin_splitting_meV": 0, "conduction_spin_splitting_coefficient_α_eV_Å": 0}, "ground_state": {"method": "r²SCAN+rVV10", "program": "dft", "energy_above_hull_meV_per_atom": 15, "magnetic_order": "none"}, "notes_on_the_results": {"notes": ["Without the coupling, the valence edge at Γ has three levels within 172 meV. With it, the second pair of levels there lies 107 meV lower than the first, and the third 402 meV lower. That fits one threefold level which the crystal field has split, with a split-off energy of 314 meV, though the levels' orbitals weren't examined.", "Without the coupling, the conduction edge isn't a threefold level that lies clear of the other bands, so it gets no split-off energy."]}, "run_times": {"this_property": ["r²SCAN single point, 2 runs (5 atoms): 5 s (5×5×5 k-mesh) and 7 s (250 k-points) on 4 vCPUs (Intel Xeon).", "r²SCAN single point with band energies, 2 runs (5 atoms, 5×5×5 k-mesh): 4 s (bands at 3 k-points) and 8 s (bands at 61 k-points) on 4 vCPUs (Intel Xeon).", "r²SCAN+SOC single point with band energies (5 atoms, 5×5×5 k-mesh, with a search for the band edges over many further k-points): 7 s on 16 vCPUs (Intel Xeon).", "Together these used 3.5 vCPU-minutes."]}}